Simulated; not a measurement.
{"formula": "CsNa2BO3", "space_group": "Pmmn", "property": "Seebeck coefficient against doping and temperature", "of": {"carriers": "electrons"}, "method": {"name": "Boltzmann equation at a constant relaxation time, on HSE06's bands with spin–orbit coupling, as our own script fitted them to its levels and r²SCAN's", "program": "The DFT code and BoltzTraP2 26.3.1", "known_error": "In our only tests with gaps over 1 eV in r²SCAN, on three oxides and TiCoSb, whose gaps reach 2.2 eV, it fell short of all 14 measured coefficients, typically by a third."}, "notes": ["BoltzTraP2 interpolated the bands from 171 k-points that symmetry leaves distinct, and misses further points near the edges by about 1 meV.", "Each mass is that of one parabolic band with as many electrons and the same conductivity or Seebeck coefficient.", "The values without an axis are for grains of all orientations side by side.", "While one sign of carrier conducts, the coefficient depends on how the relaxation time changes with energy, and not on its length. The second set of values has scattering in proportion to the density of states, which in doped crystals missed measurements by more, nearly always falling short, and sometimes had the wrong sign.", "The highest power factor is sought among the dopings of 10¹⁷ to 10²¹ per cm³ that give the coefficient the carriers' own sign, and leave the Fermi level within 0.5 eV of the gap.", "Doping only moves the Fermi level in the static crystal's bands, which is crude at 10²¹ per cm³. Phonon drag and polarons are left out, and whether the crystal can be so doped or so heated isn't calculated.", "The remaining notes are on the crystal's structure and ground state.", "The gap in r²SCAN is typically 20 to 30% too narrow, by our tests."], "caution": "Some of these results are doubtful; see the notes after them.", "structure": {"origin_choice": 2, "cell": {"a": 5.791, "b": 6.227, "c": 5.576}, "sites": [["Cs", "2a", 0.25, 0.25, 0.13], ["Na", "4e", 0.25, 0.5184, 0.6398], ["B", "2b", 0.25, 0.75, 0.2194], ["O", "2b", 0.25, 0.75, 0.9719], ["O", "4f", 0.544, 0.25, 0.6497]], "relaxed_in": "r²SCAN", "starting_structure": "a measured one from the Crystallography Open Database"}, "values": {"net_doping_per_cm3": [1e+18, 1e+19, 1e+20, 1e+21], "seebeck_coefficient_microvolt_per_K": {"300 K": [-385, -196, -60, null], "600 K": [-475, -280, -111, null], "900 K": [-529, -332, -151, null]}, "seebeck_coefficient_with_scattering_by_density_of_states_microvolt_per_K": {"300 K": [-336, -154, -38, null], "600 K": [-426, -234, -76, null], "900 K": [-478, -283, -109, null]}, "seebeck_coefficient_by_axis_microvolt_per_K": {"a": {"300 K": [-384, -196, -60, null], "600 K": [-475, -280, -110, null], "900 K": [-528, -331, -150, null]}, "b": {"300 K": [-386, -197, -60, null], "600 K": [-476, -281, -111, null], "900 K": [-529, -332, -151, null]}, "c": {"300 K": [-385, -196, -60, null], "600 K": [-475, -281, -112, null], "900 K": [-529, -333, -152, null]}}, "conductivity_over_relaxation_time_1e18_per_ohm_m_s": {"300 K": [0.066, 0.66, 6.3, null], "600 K": [0.064, 0.64, 6.2, null], "900 K": [0.063, 0.62, 6.0, null]}, "conductivity_over_relaxation_time_by_axis_1e18_per_ohm_m_s": {"a": {"300 K": [0.052, 0.52, 4.9, null], "600 K": [0.05, 0.5, 4.8, null], "900 K": [0.049, 0.48, 4.7, null]}, "b": {"300 K": [0.089, 0.88, 8.5, null], "600 K": [0.087, 0.86, 8.4, null], "900 K": [0.084, 0.84, 8.2, null]}, "c": {"300 K": [0.058, 0.57, 5.5, null], "600 K": [0.056, 0.56, 5.4, null], "900 K": [0.055, 0.55, 5.3, null]}}, "fermi_level_above_the_conduction_band_bottom_eV": {"300 K": [-0.05, 0.02, 0.17, null], "600 K": [-0.16, -0.03, 0.16, null], "900 K": [-0.28, -0.1, 0.14, null]}, "conductivity_mass_in_electron_masses": {"300 K": [0.43, 0.43, 0.45, null], "600 K": [0.44, 0.44, 0.46, null], "900 K": [0.45, 0.45, 0.47, null]}, "seebeck_mass_in_electron_masses": {"300 K": [0.43, 0.43, 0.44, null], "600 K": [0.43, 0.44, 0.44, null], "900 K": [0.44, 0.44, 0.44, null]}, "highest_power_factor_over_relaxation_time_1e10_W_per_m_K2_s": {"300 K": 2.8, "600 K": 7.8, "900 K": 14}, "doping_at_that_power_factor_per_cm3": {"300 K": 3e+19, "600 K": 7e+19, "900 K": 1e+20}, "seebeck_coefficient_at_that_power_factor_microvolt_per_K": {"300 K": -128, "600 K": -135, "900 K": -138}, "gap_of_these_bands_eV": 5.2}, "ground_state": {"method": "r²SCAN", "program": "dft", "energy_above_hull_meV_per_atom": 0, "magnetic_order": "none"}, "notes_on_the_results": {"notes": ["The bands are r²SCAN's, corrected by a fit to HSE06's own levels at 38 k-points. Near the edges the fit misses a point that is left out of it by about 2 meV, on average.", "The bands have a gap of 5.20 eV, against a gap of 4.26 eV in r²SCAN with spin–orbit coupling.", "Within 0.3 eV of their bottom, the conduction bands have minima at Γ (one valley).", "A null Seebeck coefficient at one doping is where the Fermi level would lie over 0.5 eV beyond the gap, which wasn't calculated."]}, "run_times": {"this_property": ["r²SCAN+SOC single point with band energies, 4 runs (14 atoms, 54 k-points): from 4 s (bands at 8 k-points) to 28 s (bands at 131 k-points) on 16 vCPUs (AMD EPYC), summing to 56 s.", "Gaussian-process model of a hybrid's correction to the bands, 3 runs: 1 s each on 4 vCPUs (AMD EPYC), summing to 3 s.", "HSE06+SOC single point with band energies, 2 runs (14 atoms, 3×3×3 k-mesh, light settings): 49 s (bands at 12 k-points) and 60 s (bands at 18 k-points) on 16 vCPUs (AMD EPYC).", "BoltzTraP2, band interpolation and Boltzmann transport (14 atoms, 7 bands, 171 irreducible k-points): 4 s on 4 vCPUs (AMD EPYC).", "BoltzTraP2, band interpolation and search for valleys (14 atoms, 7 bands, 171 irreducible k-points): 3 s on 4 vCPUs (AMD EPYC).", "Together these used 45 vCPU-minutes."]}}